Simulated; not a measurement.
{"formula": "Sc6Mg2ON", "space_group": "Fm-3m", "property": "electric field gradients and quadrupole couplings", "method": {"name": "r²SCAN", "program": "dft", "known_error": "In our tests on 74 crystals, 83 quadrupole couplings of various elements lay typically 10% from the measured ones, and within 25% four times in five, though small ones can be far off."}, "notes": ["The gradients are for atoms at rest. Vzz is the tensor's principal value of largest size. A coupling is the size of eQVzz/h, for the isotope's tabulated quadrupole moment Q (Stone, IAEA, INDC(NDS)-0833, 2021)."], "structure": {"cell": {"a": 8.994}, "sites": [["Sc", "24e", 0.2523, 0, 0], ["Mg", "8c", 0.25, 0.25, 0.25], ["O", "4a", 0, 0, 0], ["N", "4b", 0.5, 0.5, 0.5]], "relaxed_in": "r²SCAN", "starting_structure": "a calculated one from the Alexandria database"}, "values": {"sites": {"Sc": {"Vzz_1e21_V_per_m2": -3.19, "asymmetry": 0.0, "Vzz_axis": "along ⟨100⟩ (along its bonds to N and O)", "isotope": "45Sc", "quadrupole_coupling_size_MHz": 17.0, "highest_NQR_line_MHz": 3.64}, "Mg": {"Vzz_1e21_V_per_m2": 0.0}, "O": {"Vzz_1e21_V_per_m2": 0.0}, "N": {"Vzz_1e21_V_per_m2": 0.0}}}, "ground_state": {"method": "r²SCAN", "program": "dft", "energy_above_hull_meV_per_atom": 0, "magnetic_order": "none"}, "notes_on_the_results": {"notes": ["Among the atoms of Sc, Vzz lies along 3 different directions."]}, "run_times": {"this_property": ["r²SCAN single point with electric field gradients, 2 runs (10 atoms): 10 s (1,024 k-points) and 18 s (13×13×13 k-mesh) on 4 vCPUs (AMD EPYC)."]}}